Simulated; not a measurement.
{"formula": "Ca2NiPtO6", "space_group": "P2_1/c", "property": "electric field gradients and quadrupole couplings", "method": {"name": "r²SCAN+U (U = 2.4 eV on Ni)", "program": "our DFT code", "known_error": "In our tests on 74 crystals, none a known magnet or with a U, 83 quadrupole couplings lay typically 10% from the measured ones, but small ones can be far off, and in four salts with nearly degenerate d orbitals Fe's Mössbauer splittings were mostly 1.6 to 3 times too large."}, "notes": ["The gradients are for atoms at rest. Vzz is the tensor's principal value of largest size. A coupling is the size of eQVzz/h, for the isotope's tabulated quadrupole moment Q (Stone, IAEA, INDC(NDS)-0833, 2021). A site's number counts its element's sites in the structure's order.", "Spin–orbit coupling is left out, which can move the gradients at and beside Pt. In our tests it moved some heavy elements' by next to nothing, and Bi's in Bi₂Se₃ by over half.", "The gradient at Ni is less sure than the known error says. In our repeats of gradients over 0.3 × 10²¹ V/m² that passed our other checks, our DFT code's and VASP's sizes differed by over a quarter at 17 of 48 sites of Ni and 12 of 44 of Ir, against 4% of all others.", "The gradients are those of the magnetic state, whose order, uneven filling of the orbitals or slight distortion can give a site a gradient or an asymmetry that the structure's symmetry forbids. Where it makes a site's atoms differ, the largest is given. An NQR line leaves out the hyperfine field of that order, which would split it.", "The remaining notes are on the crystal's structure and ground state.", "The magnetic orders were compared without spin–orbit coupling, which is strong on Pt, and can change which is lowest.", "r²SCAN+U can choose the wrong magnetic order, or give one to a crystal that really has none."], "caution": "Some of these results are doubtful; see the notes after them.", "values": {"sites": {"Ca": {"Vzz_1e21_V_per_m2": -2.2, "asymmetry": 0.23, "isotope": "43Ca", "quadrupole_coupling_size_MHz": 2.17, "highest_NQR_line_MHz": 0.462}, "Ni": {"Vzz_1e21_V_per_m2": -1.48, "asymmetry": 0.34, "isotope": "61Ni", "quadrupole_coupling_size_MHz": 5.8, "highest_NQR_line_MHz": 2.95}, "Pt": {"Vzz_1e21_V_per_m2": null}, "O1": {"Vzz_1e21_V_per_m2": 12.0, "asymmetry": 0.22, "Vzz_axis": "towards a neighbouring Pt", "isotope": "17O", "quadrupole_coupling_size_MHz": 7.45, "highest_NQR_line_MHz": 2.22}, "O2": {"Vzz_1e21_V_per_m2": 11.7, "asymmetry": 0.08, "Vzz_axis": "towards a neighbouring Pt", "isotope": "17O", "quadrupole_coupling_size_MHz": 7.27, "highest_NQR_line_MHz": 2.18}, "O3": {"Vzz_1e21_V_per_m2": 12.1, "asymmetry": 0.35, "Vzz_axis": "towards a neighbouring Pt", "isotope": "17O", "quadrupole_coupling_size_MHz": 7.5, "highest_NQR_line_MHz": 2.2}}}, "structure": {"cell": {"a": 5.353, "b": 5.567, "c": 9.282, "beta": 124.97}, "sites": [["Ca", "4e", 0.2321, 0.0638, 0.7483], ["Ni", "2a", 0, 0, 0], ["Pt", "2d", 0.5, 0, 0.5], ["O", "4e", 0.1517, 0.1945, 0.4509], ["O", "4e", 0.2591, 0.7061, 0.4481], ["O", "4e", 0.3524, 0.0299, 0.2526]], "relaxed_in": "r²SCAN+U (U = 2.4 eV on Ni)", "starting_structure": "a calculated one from the Alexandria database"}, "ground_state": {"method": "r²SCAN+U", "program": "our DFT code", "energy_above_hull_meV_per_atom": 59, "magnetic_order": "ferrimagnetic"}, "notes_on_the_results": {"notes": ["In 10²¹ V/m², Vzz comes out as −6.18 (asymmetry 0.91) at Pt. That isn't given as a value, since it's what is left of large parts that cancel, on which our codes have disagreed.", "By Löwdin's projections, O1's p orbital along the axis of Vzz holds 1.49 electrons, and the two across it 1.74 each on average; O2's p orbital along the axis of Vzz holds 1.49 electrons, and the two across it 1.74 each on average; O3's p orbital along the axis of Vzz holds 1.49 electrons, and the two across it 1.74 each on average. These counts move charge from anions to cations, so they compare only between sites with like neighbours, and to about 0.03 electron. In our tests such counts followed large changes of a gradient, but not always those of about 10%.", "At Ca and Ni, a coarser mesh of k-points may change the gradient by up to a quarter, or by 0.04 × 10²¹ V/m² where it is small.", "Where the asymmetry is near 1, Vzz's sign and axis say little.", "The remaining notes are on the crystal's structure and ground state.", "The electrons with a U may settle in several states, and this is the lowest that a search found in this cell.", "The crystal comes out as a metal with its U, which suits insulators: a U favours moments, and an order of charges or orbitals that would open a gap can be missed.", "Spin–orbit coupling takes the ground state's density of states at the Fermi level from 0.42 to 0.33 per eV per atom."]}, "run_times": {"this_property": ["Our DFT code, r²SCAN+U single point with electric field gradients, 2 runs (20 atoms, spin-polarised): 75 s (392 k-points) and 1.8 min (840 k-points) on 16 vCPUs (AMD EPYC).", "Our DFT code, r²SCAN+U single point (20 atoms, 392 k-points, spin-polarised): 87 s on 16 vCPUs (AMD EPYC).", "Together these used 71 vCPU-minutes."]}}